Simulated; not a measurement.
{"formula": "AgInSe2", "space_group": "I-42d", "property": "point defect", "of": {"defect": "Sr on Ag's site"}, "method": {"name": "r²SCAN+rVV10 supercell at one k-point, searched from several starting structures in PBEsol, corrected for its size, and set against HSE06's band edges", "program": "VASP 6.6.1, with our DFT code for the band edges and the permittivity, and pydefect 0.10.1 for the correction", "known_error": "Twenty donors' levels were 0.15 eV from measured ones on average, but the seven deeper than 0.1 eV were 0.4 off and the worst 1.4; formation energies were 0.5 eV off for Schottky and Frenkel pairs, nearly all in halides, and a like calculation of neutral oxygen vacancies was 0.8 eV off."}, "notes": ["Charges from +1 to −1 were calculated, in a supercell of 48 atoms whose images lie 11.3 Å apart. There, at one mean-value k-point, away from Γ, VASP relaxed seven defect structures with PBEsol, and then, with r²SCAN+rVV10, the best at each charge that the defect held. A relaxation stops, often at its first step in the second functional, once it is predicted to gain under 4 meV more in the first or 8 meV in the second, and that gain is counted. One that runs out of steps may have up to 50 meV left. The size correction (after Kumagai and Oba) uses a static permittivity of 10.5 to 11.1 by axis, from our DFT code's perturbation theory with r²SCAN. That functional gives this crystal a direct gap of only 0.41 eV, so the permittivity is a rough one, from a coarse k-mesh that avoids the points of high symmetry.", "A DX centre isn't ruled out, since the search has missed that deep state of charge −1 in other such donors. Only the nearest neighbours are listed, so longer bonds may be left out.", "The remaining notes are on the crystal's structure and ground state.", "r²SCAN+rVV10 puts Cu's and Ag's filled d levels too high, so such a compound's gap is typically 0.6 to 1.1 eV too narrow, and can close."], "values": {"host_band_gap_eV": 0.93, "stable_charges": [1, 0], "further_charges_may_be_stable": true, "transition_levels": [{"charges": "+1/0", "above_valence_band_eV": 0.92, "below_conduction_band_eV": 0.01, "kind": "shallow donor"}], "formation_energy_with_fermi_level_at_valence_band_top_eV": {"+1": 0.57, "0": 1.49}, "formation_energy_with_fermi_level_in_mid_gap_eV": 1.04, "growth_for_these_energies": {"favours_the_defect": "most", "chemical_potentials_from_elements_at_0_K_eV": {"Sr": -4.45, "Ag": 0.0}, "in_equilibrium_with": ["elemental Ag", "solid SrIn₂Se₄ from the Materials Project"]}}, "structure": {"cell": {"a": 6.117, "c": 11.803}, "sites": [["Ag", "4a", 0, 0, 0], ["In", "4b", 0, 0, 0.5], ["Se", "8d", 0.2555, 0.25, 0.125]], "relaxed_in": "r²SCAN+rVV10", "starting_structure": "a measured one from the Crystallography Open Database"}, "ground_state": {"method": "r²SCAN+rVV10", "program": "our DFT code", "energy_above_hull_meV_per_atom": 0, "magnetic_order": "none"}, "notes_on_the_results": {"notes": ["Aligned by the mean electrostatic potential, HSE06's valence-band top lies 0.35 eV below r²SCAN+rVV10's, and its conduction-band bottom 0.24 eV above r²SCAN+rVV10's, whose gap is 0.35 eV with the supercell's settings. Unless it is said below, a deep level stays put while those edges move, so its depth changes by that edge's shift.", "The level (+1/0) is shallow: no deeper state of its electron was found by a search that began in PBEsol, and a hydrogen-like model with a calculated band mass of 0.09 free-electron masses binds it by roughly 0.011 eV.", "At a charge of +1, it has 4 Se at 2.92 Å, where Ag had 4 Se at 2.64 Å."]}, "run_times": {"this_property": ["Our DFT code, r²SCAN single point, 2 runs (8 atoms): 8 s (75 k-points) and 14 s (200 k-points) on 4 vCPUs.", "Our DFT code, r²SCAN single point with band energies, 3 runs (8 atoms, 5×5×5 k-mesh): from 10 s (bands at 3 k-points) to 20 s (bands at 70 k-points) on 4 vCPUs (AMD EPYC), summing to 40 s.", "Our DFT code, HSE06 single point, 2 runs (8 atoms, 75 k-points): 35 to 37 s each on 16 vCPUs (AMD EPYC).", "Our DFT code, r²SCAN DFPT permittivity and Born charges with their ground state (8 atoms, 75 k-points): 2.3 min on 16 vCPUs (AMD EPYC).", "Our DFT code, r²SCAN DFPT Γ-point phonons with their ground state (8 atoms, 75 k-points): 11 min on 16 vCPUs (AMD EPYC).", "pydefect, finite-size charge corrections, 6 runs: 1 to 3 s each on 4 vCPUs, summing to 13 s.", "Its runs, timed or not, include those on the perfect crystal, and any on an element, but not those behind its hull of competing phases."]}}